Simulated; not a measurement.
{"formula": "CaRh4Ge2", "space_group": "P4_2/mnm", "property": "Bader charges", "method": {"name": "r²SCAN, with Bader's analysis of the density", "program": "our DFT code", "known_error": "In our tests on over 100 crystals, our DFT code's and VASP's mean charges of an element differed by 0.01 e in the median, and by about 0.3 e at most, in perchlorates, where our DFT code's match a calculation with all the electrons."}, "notes": ["A Bader charge is not an oxidation state: in a salt it's usually smaller, and in an alloy it also counts how the atoms share the space.", "Our own script averages the atoms' charges, and gives any maximum of the density on a bond between two like atoms of a non-metal or metalloid to those atoms.", "Electrons between the atoms, as in an electride, count as an atom's unless the density has a maximum there."], "structure": {"cell": {"a": 7.685, "c": 3.851}, "sites": [["Ca", "2a", 0, 0, 0], ["Rh", "8i", 0.1582, 0.5763, 0], ["Ge", "4f", 0.2726, 0.2726, 0]], "relaxed_in": "r²SCAN", "starting_structure": "a calculated one from the Alexandria database"}, "values": {"mean_charges_e": {"Ca": 1.41, "Rh": -0.4, "Ge": 0.1}, "mean_basin_volumes_Å3": {"Ca": 12.9, "Rh": 17.4, "Ge": 15.6}}, "ground_state": {"method": "r²SCAN", "program": "our DFT code", "energy_above_hull_meV_per_atom": 49, "magnetic_order": "none"}, "run_times": {"this_property": ["Our DFT code, r²SCAN single point with Bader charges (14 atoms, 400 k-points): 52 s on 4 vCPUs (AMD EPYC)."]}}